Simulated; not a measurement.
{"formula": "Ba2SiO4", "space_group": "Pnma", "property": "relaxed structure and ground state", "method": {"name": "r²SCAN", "program": "VASP 6.6.1", "in_general": "The crystal is relaxed with density functional theory in VASP, a plane-wave PAW code, using r²SCAN, a meta-GGA functional, with spin. DFT starts from a learned potential's guess (PET-MAD or PET-OMat) where that lies near the starting structure, and from the starting structure too where the guess goes far. A few collinear magnetic orders are tried wherever a moment survives, and the relaxation keeps the starting symmetry unless such an order lowers it. All this is at 0 K, for perfectly ordered crystals, without zero-point energy, spin–orbit coupling, a Hubbard U or long-range dispersion forces. VASP gives the energies, forces and stresses, and our own optimiser moves the atoms and the cell, with the stress corrected for the finite cutoff."}, "values": {"volume_Å3_per_atom": 16.0, "density_g_per_cm3": 5.44, "formation_energy_eV_per_atom": -3.266, "cohesive_energy_eV_per_atom": 6.12, "band_gap_eV": 5.4, "least_direct_gap_eV": 5.4, "magnetic_order": "none"}, "structure": {"cell": {"a": 7.525, "b": 5.803, "c": 10.261}, "sites": [["Ba", "4c", 0.0091, 0.25, 0.1943], ["Ba", "4c", 0.3387, 0.25, 0.9154], ["Si", "4c", 0.2717, 0.25, 0.5793], ["O", "4c", 0.1951, 0.25, 0.4287], ["O", "4c", 0.4882, 0.25, 0.5848], ["O", "8d", 0.1921, 0.0188, 0.6493]], "relaxed_in": "r²SCAN", "starting_structure": "a calculated one from the Materials Project", "before_relaxation": {"space_group": "Pnma", "cell": {"a": 7.559, "b": 5.828, "c": 10.284}, "sites": [["Ba", "4c", 0.0081, 0.25, 0.1937], ["Ba", "4c", 0.3398, 0.25, 0.9149], ["Si", "4c", 0.2717, 0.25, 0.5801], ["O", "4c", 0.1927, 0.25, 0.4303], ["O", "4c", 0.4873, 0.25, 0.5839], ["O", "8d", 0.1935, 0.0198, 0.6509]]}}, "notes_on_the_results": {"notes": ["Relaxed Ba₂SiO₄: space group Pnma, 28 atoms in the primitive cell, 16.00 Å³ per atom, 5.44 g/cm³", "Neighbours: Ba1 has 9 O at 2.68 to 3.11 Å. Ba2 has 10 O at 2.64 to 3.24 Å [1 more O at 3.57 Å]. Si has 4 O (1 at 1.63, 2 at 1.64 and 1 at 1.65 Å) [SiO₄ tetrahedron]. O1 has 1 Si at 1.65 Å and 5 Ba at 2.68 to 3.12 Å. O2 has 1 Si at 1.63 Å and 4 Ba (1 at 2.64, 1 at 2.87 and 2 at 3.11 Å). O3 has 1 Si at 1.64 Å and 5 Ba at 2.70 to 3.24 Å. The shortest Ba–Si distance is 3.26 Å and Ba–Ba 3.79 Å.", "Formation energy: −3.266 eV per atom, from bcc Ba (space group Im-3m), Si (space group Fd-3m) and O₂ molecules.", "Cohesive energy: 6.12 eV per atom, from free atoms. The elements' own are Ba 2.03, Si 4.67, O 2.81.", "Magnetism: no moments survive from a start with parallel spins.", "Band gap (r²SCAN): 5.40 eV, direct, at Γ."]}, "run_times": {"this_calculation": ["VASP, r²SCAN single point (28 atoms, 12 k-points, spin-polarised, light settings): 12 min on 4 vCPUs (AMD EPYC).", "VASP, r²SCAN single point (28 atoms, 48 k-points): 3.1 min on 16 vCPUs (Intel Xeon).", "The learned potential PET-OMat, finite-difference Hessian to precondition DFT's relaxation (28 atoms): 13 s on 4 vCPUs (Intel Xeon).", "VASP, r²SCAN relaxation (28 atoms, 12 k-points, 3 steps): 4.2 min on 16 vCPUs (AMD EPYC).", "VASP, r²SCAN single point with band energies (28 atoms, 24 k-points, bands at 71 k-points): 12 min on 16 vCPUs (AMD EPYC).", "Together these used 6.0 vCPU-hours."]}}